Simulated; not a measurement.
{"formula": "Sc2AlVO6", "space_group": "R3", "property": "magnetic ground state among collinear orders", "method": {"name": "r²SCAN+U (U = 1 eV on V)", "program": "dft", "known_error": "On oxides and halides with a U in our tests, it told rightly whether a magnet has a net moment or is an antiferromagnet in 158 of 184, missed measured ordered moments by 0.3 μB on average, and gave an order to 10 of 11 that really have none. Its competing phases and elements may have used one too. Put on one zero, their energies agreed within 0.13 meV per atom in nine of ten, but about one magnetic run in fifty ended in another state."}, "notes": ["The moments are spins alone, and a site's is that within a sphere whose radius is about 0.4 of its atom's shortest bond.", "In our tests on oxides, the gap in r²SCAN with a U missed measured ones by 0.5 eV on average, and was about as often too wide as too narrow."], "caution": "Some of these results are doubtful; see the notes after them.", "values": {"magnetic_order": "antiferromagnetic", "kind_of_order_is_decided_in_this_method": true, "net_moment_μB_per_formula_unit": 0.0, "site_moments_μB": {"V": [1.51, -1.51]}, "list_of_orders": [{"order": "the ground state's order (spins opposed in 2/3 of the V–V pairs at 5.13 Å and 1/3 at 5.41 Å)", "energy_meV_per_magnetic_atom": -0.9}, {"order": "spins opposed in 2/3 of the V–V pairs at 5.13 Å and 2/3 at 5.41 Å", "energy_meV_per_magnetic_atom": -0.7}, {"order": "parallel spins", "energy_meV_per_magnetic_atom": 0}, {"order": "spins opposed in none of the V–V pairs at 5.13 Å and all at 5.41 Å", "energy_meV_per_magnetic_atom": 0.4}]}, "structure": {"cell": {"a": 5.133, "c": 13.593}, "sites": [["Sc", "3a", 0, 0, 0], ["Sc", "3a", 0, 0, 0.499], ["Al", "3a", 0, 0, 0.2116], ["V", "3a", 0, 0, 0.7123], ["O", "9b", 0.048, 0.3415, 0.2792], ["O", "9b", 0.0566, 0.695, 0.7834]], "relaxed_in": "r²SCAN+U (U = 1 eV on V)", "starting_structure": "a calculated one from the Alexandria database"}, "ground_state": {"method": "r²SCAN+U", "program": "dft", "energy_above_hull_meV_per_atom": 51}, "notes_on_the_results": {"notes": ["By their coarse meshes of k-points, the list's energies can be several meV off.", "Spins are opposed in 2/3 of the V–V pairs at 5.13 Å and in 1/3 at 5.41 Å. The spins form alternating (101) layers, 4.2 Å apart.", "This is the lowest state found from five collinear starts. The list's distances and energies, per V, are from rougher runs with fewer k-points, on the structure relaxed from parallel spins. With the full k-points, and relaxed only where that promised a gain, this state lies 0.9 meV per V below parallel spins. Relaxing this order promised next to no gain, so its structure is the one to which the parallel start relaxed. The list leaves out the state without moments, which lies at +1865.", "The electrons with a U may settle in several states, and this is the lowest that a search found in this cell."]}}